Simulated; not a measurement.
{"formula": "Er2MoO6", "space_group": "C2/c", "property": "electric field gradients and quadrupole couplings", "method": {"name": "r²SCAN", "program": "our DFT code", "known_error": "In our tests on 74 crystals, 83 quadrupole couplings of various elements lay typically 10% from the measured ones, and within 25% four times in five, though small ones can be far off."}, "notes": ["The gradients are for atoms at rest. Vzz is the tensor's principal value of largest size. A coupling is the size of eQVzz/h, for the isotope's tabulated quadrupole moment Q (Stone, IAEA, INDC(NDS)-0833, 2021). A site's number counts its element's sites in the structure's order.", "Any hyperfine field from the 4f moments of Er is left out.", "The remaining notes are on the crystal's structure and ground state.", "Er is calculated as trivalent, with its 4f electrons held in the core, so their moment and levels are left out. Its PAW file is pslibrary's, regenerated with an added f projector that was set by agreement with VASP.", "The gap in r²SCAN is usually too narrow, but the 4f levels that are left out, above all Pr's and Tb's, can really lie inside a wide gap, and make the real one narrower still."], "caution": "Some of these results are doubtful; see the notes after them.", "values": {"sites": {"Er1": {"Vzz_1e21_V_per_m2": null}, "Er2": {"Vzz_1e21_V_per_m2": null}, "Er3": {"Vzz_1e21_V_per_m2": null}, "Mo": {"Vzz_1e21_V_per_m2": 9.41, "asymmetry": 0.91, "isotope": "95Mo", "quadrupole_coupling_size_MHz": 5.0, "highest_NQR_line_MHz": 1.34}, "O1": {"Vzz_1e21_V_per_m2": 3.5, "asymmetry": 0.55, "Vzz_axis": "at 67° to its shortest bond (to Er)", "isotope": "17O", "quadrupole_coupling_size_MHz": 2.17, "highest_NQR_line_MHz": 0.617}, "O2": {"Vzz_1e21_V_per_m2": 3.5, "asymmetry": 0.57, "Vzz_axis": "towards a neighbouring Mo", "isotope": "17O", "quadrupole_coupling_size_MHz": 2.17, "highest_NQR_line_MHz": 0.616}, "O3": {"Vzz_1e21_V_per_m2": -1.68, "asymmetry": 0.82, "Vzz_axis": "at 44° to its shortest bond (to Er)", "isotope": "17O", "quadrupole_coupling_size_MHz": 1.04, "highest_NQR_line_MHz": 0.284}, "O4": {"Vzz_1e21_V_per_m2": 3.71, "asymmetry": 0.14, "Vzz_axis": "at 15° to its shortest bond (to Mo)", "isotope": "17O", "quadrupole_coupling_size_MHz": 2.29, "highest_NQR_line_MHz": 0.686}, "O5": {"Vzz_1e21_V_per_m2": 4.47, "asymmetry": 0.7, "Vzz_axis": "at 14° to its shortest bond (to Mo)", "isotope": "17O", "quadrupole_coupling_size_MHz": 2.77, "highest_NQR_line_MHz": 0.77}, "O6": {"Vzz_1e21_V_per_m2": -1.6, "asymmetry": 0.45, "Vzz_axis": "at 85° to its shortest bond (to Mo)", "isotope": "17O", "quadrupole_coupling_size_MHz": 0.992, "highest_NQR_line_MHz": 0.287}}}, "structure": {"cell": {"a": 16.235, "b": 10.911, "c": 5.29, "beta": 108.41}, "sites": [["Er", "4e", 0, 0.1067, 0.25], ["Er", "4e", 0, 0.6365, 0.25], ["Er", "8f", 0.1671, 0.1164, 0.8778], ["Mo", "8f", 0.1548, 0.3598, 0.4379], ["O", "8f", 0.0718, 0.2348, 0.582], ["O", "8f", 0.0796, 0.4694, 0.4869], ["O", "8f", 0.0913, 0.0189, 0.0789], ["O", "8f", 0.1057, 0.2798, 0.1279], ["O", "8f", 0.2285, 0.2959, 0.7431], ["O", "8f", 0.237, 0.4488, 0.3621]], "relaxed_in": "r²SCAN", "starting_structure": "a measured one from the Crystallography Open Database"}, "ground_state": {"method": "r²SCAN", "program": "our DFT code", "energy_above_hull_meV_per_atom": 0, "magnetic_order_without_4f_moments": "none"}, "notes_on_the_results": {"notes": ["In 10²¹ V/m², Vzz comes out as −9.93 (asymmetry 0.60) at Er1, +12.2 (asymmetry 0.83) at Er2 and +17.4 (asymmetry 0.68) at Er3. That isn't given as a value, since the 4f electrons are frozen as a round shell, which leaves out their own gradient.", "By Löwdin's projections, O2's p orbital along the axis of Vzz holds 1.53 electrons, and the two across it 1.65 each on average; O4's p orbital along the axis of Vzz holds 1.53 electrons, and the two across it 1.66 each on average; O5's p orbital along the axis of Vzz holds 1.53 electrons, and the two across it 1.67 each on average. These counts move charge from anions to cations, so they compare only between sites with like neighbours, and to about 0.03 electron. In our tests an imbalance of under 0.2 electron followed the gradient poorly.", "Where the asymmetry is near 1, Vzz's sign and axis say little."]}, "run_times": {"this_property": ["Our DFT code, r²SCAN single point with electric field gradients (36 atoms, 105 k-points): 27 s on 16 vCPUs (AMD EPYC).", "Our DFT code, r²SCAN single point (36 atoms, 105 k-points): 39 s on 16 vCPUs (AMD EPYC).", "Together these used 18 vCPU-minutes."]}}